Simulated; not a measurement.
{"formula": "Sr5Sn2Sb", "space_group": "I4/mcm", "property": "orbital make-up of the electronic states", "method": {"name": "r²SCAN, with Löwdin's projections of the states", "program": "our DFT code", "known_error": "In our tests on 61 crystals, our DFT code and VASP agreed within 0.05 eV on a centre and 1 point on a share nine times in ten, but another choice of orbitals often changes a share by 10 to 60% of itself, and typically moves a centre by 0.1 eV, or by 0.3 for an early metal's d and 0.7 for a metal's p."}, "notes": ["Our DFT code projects the states on free atoms' orbitals, made orthogonal by Löwdin's method, and our own script averages over energy, so counts and shares are approximate.", "A shell's centre is the mean energy of the middle 80% of its filled states, over all its element's atoms, and its marks are the means around their 10% and 90% points. Its count includes its share of the bonds, so a formally empty shell has one too.", "Energies are from the valence-band top, and states are counted down to −17 eV. A shell may have gaps between its marks, so its centre is a mean and needn't be a level. Weight in a distant band can pull a mark far out, and the centre too.", "The shares of the highest filled and the lowest empty state are means over any states that are degenerate with them. Those within 0.3 eV can differ, since a flatter band nearby can outweigh that state.", "The rest of the states lies in shells that aren't named, such as most elements' outer s, or in no orbital, as between the atoms. Most metals' empty p shells aren't projected on, so their neighbours' counts and shares take in part of that weight.", "The empty d shell of Sr is projected on for the shares, and not for the counts.", "The d shell of Sr is wide enough to take in part of the neighbours' states, so its weight in the filled states can be too high.", "These states are calculated without spin–orbit coupling, which would split Sb 5p and Sn 5p.", "The remaining notes are on the crystal's structure and ground state.", "r²SCAN can choose the wrong magnetic order, or give one to a crystal that really has none."], "caution": "The crystal's structure or ground state is in some doubt; see the notes after the results.", "structure": {"cell": {"a": 8.632, "c": 15.901}, "sites": [["Sr", "4c", 0, 0, 0], ["Sr", "16l", 0.1699, 0.6699, 0.1448], ["Sn", "8h", 0.3779, 0.8779, 0], ["Sb", "4a", 0, 0, 0.25]], "relaxed_in": "r²SCAN", "starting_structure": "a calculated one from the Alexandria database"}, "values": {"filled_shells": {"Sn 5s": {"electrons_per_atom": 1.7, "centre_eV": -6.88, "lower_mark_eV": -7.9, "upper_mark_eV": -4.9}, "Sn 5p": {"electrons_per_atom": 4.1, "centre_eV": -1.4, "lower_mark_eV": -3.1, "upper_mark_eV": -0.5}, "Sb 5s": {"electrons_per_atom": 1.8, "centre_eV": -8.87, "lower_mark_eV": -8.9, "upper_mark_eV": -8.2}, "Sb 5p": {"electrons_per_atom": 4.9, "centre_eV": -2.05, "lower_mark_eV": -2.8, "upper_mark_eV": -1.2}}, "shares_within_0.3_eV_of_the_valence_band_top_percent": {"Sr 4d": 57, "Sn 5p": 13, "Sb 5p": 8, "Sn 5s": 2, "the rest": 19}, "shares_within_0.3_eV_of_the_conduction_band_bottom_percent": {"Sr 4d": 67, "Sn 5p": 7, "Sb 5p": 1, "Sn 5s": 1, "the rest": 23}, "shares_of_the_highest_filled_state_percent": {"Sr 4d": 63, "Sb 5p": 11, "Sn 5p": 7, "Sn 5s": 2, "the rest": 17}, "shares_of_the_lowest_empty_state_percent": {"Sr 4d": 77, "Sn 5p": 3, "Sn 5s": 1, "the rest": 18}}, "ground_state": {"method": "r²SCAN", "program": "our DFT code", "energy_above_hull_meV_per_atom": 6, "magnetic_order": "antiferromagnetic"}, "notes_on_the_results": {"notes": ["The remaining notes are on the crystal's structure and ground state.", "Each spin is spread over several atoms or lies between them. The spin density's absolute value adds up to 0.91 μB per formula unit, and the moments within atomic spheres, without their signs, to 0.21. The state that counts as parallel spins has a net moment of 0.98 μB per formula unit.", "The ground state's band edges weren't searched for again with spin–orbit coupling, so its gap with that may be too wide."]}, "run_times": {"this_property": ["Our DFT code, r²SCAN single point with density of states, 2 runs (32 atoms, 48 k-points, 196-point k-mesh for the density of states, spin-polarised): 4.8 to 5.5 min each on 16 vCPUs (Intel Xeon).", "Of these, the runs added for the analysis of the shells (methods run: r²SCAN) used 76 vCPU-minutes.", "A calculation may also rest on runs that weren't added for it."]}}